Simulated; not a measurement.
{"formula": "In2Zr3OF12", "space_group": "R-3m", "property": "dielectric response", "method": {"name": "r²SCAN perturbation theory, at 0 K", "program": "dft", "known_error": "In our tests against measurements, in r²SCAN, electronic permittivities under 5, in transition metals' compounds, were typically 10% off (4 crystals), and static ones from 20 to 40 were 16% off (20, mostly measured at room temperature)."}, "notes": ["The indices and the reflectance, at normal incidence, hold well below the gap and above the vibrations, and the polarisability is by Clausius and Mossotti's relation. A single permittivity is a mean over directions, and the single index and the reflectance follow from the mean electronic permittivity. The principal indices are listed lowest first, and the birefringence is their spread.", "Tensors have x along a and y in the plane of a and b, and a Born tensor is that of the atom at its site's listed position, with a row for each direction of the field. An element's sites are numbered in the structure's order.", "The listed frequencies are harmonic, at Γ and transverse, with each degenerate set given once. Stability away from Γ wasn't calculated.", "The remaining notes are on the crystal's structure and ground state.", "The gap of a halide in r²SCAN is typically 25 to 35% too narrow, by our tests."], "values": {"static_permittivity": 24.7, "electronic_permittivity": 3.16, "ionic_permittivity": 21.5, "refractive_index": 1.78, "principal_refractive_indices": [1.777, 1.777, 1.779], "birefringence": 0.002, "reflectance_below_the_gap": 0.078, "electronic_polarisability_Å3_per_formula_unit": 25.7, "static_permittivity_tensor": [[25.1, 0, 0], [0, 25.1, 0], [0, 0, 23.8]], "electronic_permittivity_tensor": [[3.16, 0, 0], [0, 3.16, 0], [0, 0, 3.16]], "born_charges_e": [{"site": "In1", "mean": 2.07, "tensor": [[2.56, 0, 0], [0, 2.56, 0], [0, 0, 1.1]]}, {"site": "In2", "mean": 1.98, "tensor": [[2.0, 0, 0], [0, 2.0, 0], [0, 0, 1.95]]}, {"site": "In3", "mean": 1.85, "tensor": [[1.56, 0, 0], [0, 1.56, 0], [0, 0, 2.41]]}, {"site": "Zr", "mean": 5.09, "tensor": [[5.35, -0.5, -0.13], [-0.5, 4.77, 0.08], [0.01, 0, 5.15]]}, {"site": "O", "mean": -2.23, "tensor": [[-2.82, 0, 0], [0, -2.82, 0], [0, 0, -1.05]]}, {"site": "F1", "mean": -1.39, "tensor": [[-1.48, 0, 0], [0, -0.76, -0.38], [0, -0.2, -1.93]]}, {"site": "F2", "mean": -1.46, "tensor": [[-1.24, -0.85, -0.04], [-0.85, -2.22, 0.02], [-0.05, 0.03, -0.92]]}, {"site": "F3", "mean": -1.45, "tensor": [[-1.22, 0.37, -0.1], [0.37, -0.8, 0.06], [-0.15, 0.09, -2.34]]}, {"site": "F4", "mean": -1.33, "tensor": [[-1.5, -0.08, -0.24], [-0.08, -1.59, 0.14], [-0.1, 0.06, -0.92]]}], "infrared_active_frequencies_cm-1": [30, 31, 50, 51, 72, 72, 106, 126, 127, 151, 172, 191, 203, 214, 228, 248, 285, 297, 307, 310, 324, 328, 374, 392, 395, 424, 425, 434, 488, 510, 655], "permittivity_that_each_adds": [2.47, 7.21, 0.17, 0.1, 1.58, 3.17, 0.34, 0.36, 0.0, 2.08, 0.41, 0.04, 0.07, 0.0, 0.89, 0.1, 0.0, 0.24, 0.17, 0.03, 0.53, 0.0, 0.34, 0.07, 0.4, 0.02, 0.0, 0.55, 0.1, 0.0, 0.07], "other_optical_frequencies_cm-1": [46, 50, 69, 109, 110, 126, 139, 144, 158, 168, 175, 178, 180, 182, 213, 222, 245, 255, 270, 280, 295, 303, 316, 328, 329, 332, 337, 361, 371, 382, 392, 410, 418, 418, 482, 493, 519, 548, 659], "highest_polar_longitudinal_frequency_cm-1": 674}, "structure": {"cell": {"a": 7.725, "c": 29.891}, "sites": [["In", "3a", 0, 0, 0], ["In", "3b", 0, 0, 0.5], ["In", "6c", 0, 0, 0.1453], ["Zr", "18h", 0.151, 0.849, 0.2731], ["O", "6c", 0, 0, 0.2886], ["F", "18f", 0.3509, 0, 0], ["F", "18h", 0.1116, 0.8884, 0.5947], ["F", "18h", 0.1424, 0.8576, 0.2058], ["F", "18h", 0.1657, 0.8343, 0.9253]], "relaxed_in": "r²SCAN", "starting_structure": "a guess, made by putting other elements into another crystal's structure, and relaxing or resizing it with learned potentials"}, "ground_state": {"method": "r²SCAN", "program": "dft", "energy_above_hull_meV_per_atom": 0, "magnetic_order": "none"}, "notes_on_the_results": {"notes": ["Of the 21.5 that the ions add to the mean permittivity, 7.21 comes from the vibration at 31 cm⁻¹ (kinetic energy 81% In), 3.17 from that at 72 cm⁻¹ (77% In and 18% F) and 2.47 from that at 30 cm⁻¹ (88% In). The polar vibrations' mean frequency, weighted by what each adds and taken over inverse squares, is 43 cm⁻¹.", "The lowest optical vibration's kinetic energy is 88% In, and the highest one's 77% O and 21% F.", "The structure's symmetry forbids piezoelectricity."]}, "run_times": {"this_property": ["r²SCAN DFPT Γ-point phonons, permittivity and Born charges with their ground state (36 atoms, 25 k-points, further k-points of its own for the field's response): 3.0 min on 16 vCPUs (Intel Xeon)."]}}